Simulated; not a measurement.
{"formula": "BaAl2Ge2O8", "space_group": "C2/c", "property": "point defect", "of": {"defect": "Si on Al's site", "site": ["Al", "8f", 0.0769, 0.1308, 0.5255]}, "method": {"name": "HSE06 supercell at one k-point, with the atoms held where r²SCAN left them after a search in PBEsol, and corrected for its size", "program": "VASP 6.6.1, with our DFT code for the band gap and the permittivities, and pydefect 0.10.1 for the correction", "known_error": "Twenty donors' levels were 0.13 eV from measured ones on average, but the eight deeper than 0.1 eV were 0.3 off and the worst 1.2."}, "notes": ["Only the nearest neighbours are listed, so longer bonds may be left out.", "The remaining notes are on the crystal's structure and ground state.", "A real form can lie above another if it is made at high pressure or temperature. DFT can also misrank two forms, as r²SCAN puts rutile above anatase, and hcp Co above bcc.", "The gap in r²SCAN is typically 20 to 30% too narrow, by our tests."], "caution": "Some of these results are doubtful; see the notes after them.", "values": {"host_band_gap_eV": 5.93, "stable_charges": null, "transition_levels": [{"charges": "+1/-1", "above_valence_band_eV": null, "below_conduction_band_eV": null}]}, "structure": {"cell": {"a": 13.64, "b": 13.405, "c": 8.829, "beta": 100.95}, "sites": [["Ba", "8f", 0.1843, 0.2497, 0.2112], ["Al", "8f", 0.0769, 0.1308, 0.5255], ["Al", "8f", 0.1367, 0.4305, 0.8914], ["Ge", "8f", 0.0769, 0.3677, 0.5228], ["Ge", "8f", 0.1389, 0.0693, 0.8946], ["O", "8f", 0.0518, 0.3742, 0.9916], ["O", "8f", 0.0524, 0.1238, 0.9919], ["O", "8f", 0.1053, 0.2489, 0.4606], ["O", "8f", 0.1226, 0.4408, 0.3889], ["O", "8f", 0.1267, 0.059, 0.3921], ["O", "8f", 0.142, 0.1192, 0.7142], ["O", "8f", 0.1425, 0.3809, 0.7107], ["O", "8f", 0.249, 0.3826, 0.9987]], "relaxed_in": "r²SCAN", "starting_structure": "a measured one from the Crystallography Open Database"}, "ground_state": {"method": "r²SCAN", "program": "our DFT code", "energy_above_hull_meV_per_atom": 8, "magnetic_order": "none"}, "notes_on_the_results": {"notes": ["Charges from +1 to −1 were calculated, in a supercell of 104 atoms whose images lie 12.1 Å apart. There, at one mean-value k-point, away from Γ, VASP relaxed ten defect structures with PBEsol, and then, with r²SCAN, the best at each charge that the defect held. A relaxation stops, often at its first step in the second functional, once it is predicted to gain under 4 meV more in the first or 8 meV in the second, and that gain is counted. One that runs out of steps may have up to 50 meV left. The size correction (after Kumagai and Oba) uses a static permittivity of 6.1 to 9.1 by axis. Of two sites it is on the one that is lowest at a charge of +1, by 0.03 eV in PBEsol. Its other charges were started only there, and on another site its levels may differ.", "VASP then ran HSE06 on three of the defect's structures and on the perfect cell, with the atoms held. Those are the states that were stable in r²SCAN or might become so, and the hybrid hasn't tested any other charge. The valence-band top is the perfect cell's highest level, moved by r²SCAN's step from its k-point to the true top, and the gap of 5.9 eV is HSE06's by our DFT code.", "As the Fermi level rises through the gap, the defect's charge seems to go from +1 to −1. (+1/−1) isn't settled: at a charge of 0, the study in r²SCAN, with self-interaction taken out, traps its electron, and the hybrid binds it less than that study does, and by under 0.6 eV if at all, on a structure from that study. Whatever that state's energy, the charges +1 and −1 cross 5.39 eV above the valence-band top and 0.54 eV below the conduction-band bottom, so the donor level is at least that deep. The charge of −1 may not be stable at all, since the state at a charge of 0 may lie lower.", "Counting from the valence-band top, the study from r²SCAN's energies, in the same gap, has (+1/0) at 4.62 eV; (0/−1) unsettled at 5.86 eV. That study's energy at a charge of 0 isn't plain r²SCAN's, whose self-interaction tends to spread a carrier. The trapped electron's energy is taken from its orbital, as calculated in the same structure without that carrier. Not all of that study's levels are settled.", "At a charge of +1, it has 4 O at 1.63 Å, where Al had 4 O at 1.75 Å. At a charge of −1, it has 4 O at 1.61 to 1.65 Å, where Al had 4 O at 1.75 Å.", "With self-interaction taken out, the study in r²SCAN traps an electron 1.31 eV from the conduction-band bottom, at a charge of 0. Methods can differ by half an eV or more on such a carrier, even on one structure.", "These further numbers aren't settled. A state at a charge of 0 isn't counted, since a carrier is bound less than in r²SCAN with its self-interaction taken out. If it is counted, then by HSE06's own states, at +1, 0 and −1, the metastable (+1/0) lies 0.32 eV below the conduction-band bottom.", "HSE06 often makes so wide a gap too narrow, by a few tenths of an eV or, in the widest, by over 2 eV, so levels may lie further from one edge or both than is given, and one just inside the true gap may be missed.", "The remaining notes are on the crystal's structure and ground state.", "The crystal lies 8 meV per atom above another structure of this formula, one built by analogy with a form of BaAl₂Si₂O₈, in space group P2_1/c."]}, "run_times": {"this_property": ["Our DFT code, r²SCAN single point (52 atoms, 12 k-points): 11 s on 16 vCPUs (AMD EPYC).", "Our DFT code, HSE06 single point (52 atoms, 8 k-points): 2.9 min on 32 vCPUs (AMD EPYC).", "Our DFT code, r²SCAN single point with band energies (52 atoms, 30 k-points, bands at 4 k-points): 19 s on 16 vCPUs (AMD EPYC).", "Our DFT code, r²SCAN DFPT Γ-point phonons, permittivity and Born charges with their ground state (52 atoms, 12 k-points, further k-points of its own for the field's response): 3.9 min on 16 vCPUs (AMD EPYC).", "pydefect, finite-size charge corrections, 19 runs: 2 to 3 s each on 4 vCPUs (Intel Xeon), summing to 40 s.", "Its runs, timed or not, include those on the perfect crystal, and the semilocal search for the defect's structures."]}}